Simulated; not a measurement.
{"formula": "C13H13BrN2O4", "space_group": "P-1", "property": "relaxed structure and formation energy", "method": {"name": "r²SCAN+rVV10", "program": "dft", "known_error": "On molecular and organic crystals with hydrogen in our tests, none with a Hubbard U, it put 14 formation energies 0.1 eV per atom below their measured enthalpies, and made volumes 5% too small, on average. Its competing phases and elements may have used any of our builds. Put on one zero, their energies agreed within 0.13 meV per atom in nine of ten, but about one magnetic run in fifty ended in another state."}, "notes": ["The hull is built from a list of measured and predicted phases of these elements, in the same method. Most of those were relaxed by a learned potential and then loosely by DFT, which in a few left the potential's cell as it was.", "The formation energy leaves out zero-point energy, which matters with so much hydrogen.", "The cohesive energy is relative to free atoms, and not to free molecules.", "An organic compound can lie far above the hull and still keep, since its bonds change only over high barriers.", "The groups are judged by their atoms' distances, and leave out bonds to metals.", "A label such as C1 counts that element's sites, in the structure's order.", "The formation energy is relative to graphite, H₂ molecules, O₂ molecules, N₂ molecules and solid Br₂.", "Our list of phases has no other structure of this formula, so none was compared.", "In a crystal of molecules, the gap in r²SCAN+rVV10 was typically 35 to 45% narrower than by G₀W₀ in our tests."], "structure": {"cell": {"a": 8.475, "b": 9.09, "c": 9.323, "alpha": 79.12, "beta": 64.31, "gamma": 77.49}, "sites": [["C", "2i", 0.0281, 0.2192, 0.192], ["C", "2i", 0.1292, 0.3181, 0.8959], ["C", "2i", 0.1378, 0.3135, 0.0427], ["C", "2i", 0.1482, 0.1069, 0.2573], ["C", "2i", 0.17, 0.1217, 0.3884], ["C", "2i", 0.2227, 0.4129, 0.7646], ["C", "2i", 0.2467, 0.4015, 0.0557], ["C", "2i", 0.247, 0.973, 0.1733], ["C", "2i", 0.298, 0.0183, 0.4459], ["C", "2i", 0.3261, 0.5014, 0.7823], ["C", "2i", 0.3421, 0.4952, 0.9255], ["C", "2i", 0.3944, 0.8746, 0.209], ["C", "2i", 0.4552, 0.9491, 0.3051], ["H", "2i", 0.0168, 0.944, 0.8824], ["H", "2i", 0.0545, 0.7033, 0.7178], ["H", "2i", 0.0477, 0.2487, 0.8835], ["H", "2i", 0.2167, 0.418, 0.6501], ["H", "2i", 0.2267, 0.8043, 0.9358], ["H", "2i", 0.2307, 0.9299, 0.5357], ["H", "2i", 0.2556, 0.3973, 0.1691], ["H", "2i", 0.3425, 0.0816, 0.506], ["H", "2i", 0.3481, 0.7676, 0.274], ["H", "2i", 0.4232, 0.5668, 0.9342], ["H", "2i", 0.459, 0.1354, 0.6506], ["H", "2i", 0.5031, 0.8446, 0.0957], ["H", "2i", 0.469, 0.9614, 0.7713], ["O", "2i", 0.0911, 0.8524, 0.8316], ["O", "2i", 0.2843, 0.8099, 0.006], ["O", "2i", 0.3708, 0.6368, 0.5365], ["O", "2i", 0.4705, 0.3326, 0.3444], ["N", "2i", 0.1921, 0.9421, 0.0746], ["N", "2i", 0.4158, 0.6086, 0.6489], ["Br", "2i", 0.0328, 0.2826, 0.5169]], "relaxed_in": "r²SCAN+rVV10", "before_relaxation": {"source": "a measured one from the Crystallography Open Database", "space_group": "P-1", "cell": {"a": 8.689, "b": 9.189, "c": 9.422, "alpha": 79.23, "beta": 65.4, "gamma": 78.02}, "sites": [["C", "2i", 0.0318, 0.2187, 0.1892], ["C", "2i", 0.1298, 0.3171, 0.8982], ["C", "2i", 0.1383, 0.3118, 0.0424], ["C", "2i", 0.1487, 0.1073, 0.2561], ["C", "2i", 0.1693, 0.1229, 0.3858], ["C", "2i", 0.221, 0.4107, 0.7688], ["C", "2i", 0.2445, 0.3993, 0.0562], ["C", "2i", 0.2456, 0.9741, 0.1741], ["C", "2i", 0.2953, 0.0221, 0.4442], ["C", "2i", 0.3212, 0.4974, 0.7884], ["C", "2i", 0.3363, 0.4923, 0.9291], ["C", "2i", 0.3868, 0.8774, 0.2148], ["C", "2i", 0.4461, 0.9535, 0.3082], ["H", "2i", 0.0183, 0.936, 0.8798], ["H", "2i", 0.0381, 0.7107, 0.7304], ["H", "2i", 0.0607, 0.2559, 0.8871], ["H", "2i", 0.2144, 0.4147, 0.67], ["H", "2i", 0.2333, 0.8071, 0.9393], ["H", "2i", 0.2386, 0.9415, 0.5226], ["H", "2i", 0.2535, 0.3946, 0.1541], ["H", "2i", 0.3367, 0.0802, 0.4963], ["H", "2i", 0.3462, 0.7832, 0.2765], ["H", "2i", 0.4085, 0.5515, 0.9385], ["H", "2i", 0.4779, 0.1205, 0.6503], ["H", "2i", 0.4849, 0.8513, 0.1167], ["H", "2i", 0.4872, 0.9671, 0.7616], ["O", "2i", 0.0855, 0.8521, 0.8354], ["O", "2i", 0.2854, 0.8141, 0.0067], ["O", "2i", 0.3682, 0.632, 0.5435], ["O", "2i", 0.4769, 0.3418, 0.3363], ["N", "2i", 0.193, 0.9453, 0.074], ["N", "2i", 0.4108, 0.6026, 0.6556], ["Br", "2i", 0.0374, 0.2801, 0.5115]]}}, "values": {"formation_energy_eV_per_atom": -0.128, "energy_above_hull_meV_per_atom": 396, "cohesive_energy_eV_per_atom": 4.77, "band_gap_eV": 2.09, "gap_is_direct": false, "least_direct_gap_eV": 2.12, "density_g_per_cm3": 1.8, "volume_Å3_per_atom": 9.52, "magnetic_order": "none", "covalent_groups_of_non_metals_per_formula_unit": {"C13H13BrN2O4": 1}, "dimensions_of_bonding": 0, "is_polar": false, "nearest_neighbours_Å": {"H–O": 0.98, "C–H": 1.08, "O–N": 1.23, "C–N": 1.29, "C–C": 1.35, "C–Br": 1.91}, "neighbours": {"C1": "1 H at 1.09 Å, 1 O at 1.42 Å and 2 C at 1.52 Å", "C2, C6, C7 and C11": "1 H at 1.08 to 1.09 Å and 2 C at 1.38 to 1.40 Å (C–C–C 119 to 121°)", "C3 and C4": "3 C at 1.35 to 1.52 Å", "C5": "2 C at 1.35 and 1.49 Å (124° apart) and 1 Br at 1.91 Å", "C8": "1 N at 1.29 Å and 2 C at 1.46 and 1.50 Å", "C9, C12 and C13": "2 H at 1.09 to 1.10 Å (106 to 108° apart) and 2 C at 1.49 to 1.52 Å (C–C–C 110 to 113°)", "C10": "2 C at 1.39 Å and 1 N at 1.46 Å", "H1": "1 O at 0.99 Å, facing 1 N at 1.77 Å (O–H···N 143°)", "H2, H3, H4, H6, H7, H8, H9, H10, H11, H12 and H13": "1 C at 1.08 to 1.10 Å", "H5": "1 O at 0.98 Å, facing 1 O at 1.74 Å (O–H···O 161°)", "O1": "1 H at 0.99 Å and 1 C at 1.42 Å", "O2": "1 H at 0.98 Å and 1 N at 1.38 Å", "O3 and O4": "1 N at 1.23 Å", "N1": "1 C at 1.29 Å and 1 O at 1.38 Å (C–N–O 113°)", "N2": "2 O at 1.23 Å (124° apart) and 1 C at 1.46 Å", "Br": "1 C at 1.91 Å"}, "lowest_mixture_of_other_formulas": [{"formula": "C", "share_of_atoms": 0.379}, {"formula": "(NH4)2CO3·H2O", "space_group": "Pnma", "share_of_atoms": 0.258, "formation_energy_eV_per_atom": -0.855, "structure_is_from": "OQMD"}, {"formula": "H2O", "space_group": "R-3", "share_of_atoms": 0.182, "formation_energy_eV_per_atom": -1.067, "structure_is_from": "the Materials Project"}, {"formula": "NH4Br", "space_group": "P-43m", "share_of_atoms": 0.182, "formation_energy_eV_per_atom": -0.6, "structure_is_from": "the Materials Project"}], "energy_above_that_mixture_meV_per_atom": 396}, "measured": ["Measured at 200 K: a = 8.689 Å, b = 9.189 Å, c = 9.422 Å, α = 79.23°, β = 65.40° and γ = 78.02° (Journal of Organic Chemistry, 2013; COD 4028544). The relaxed volume is 5.5% smaller. In the measured cell, the relaxed fractional coordinates put every atom but H within 0.11 Å of its measured place, and every H within 0.21 Å. A measured place of H is often rough, above all where it was found with X-rays, which hardly see H and put it too near the atom that it is bonded to."], "notes_on_the_results": {"notes": ["DFT reaches this structure both by itself and after a learned potential has taken the relaxation's first steps. No distortion of lower symmetry was looked for, except any that an order of spins or orbitals brings, so the crystal may be unstable against one.", "Its volume ends 6% smaller than in the measured structure from which it began. The calculation leaves out thermal and zero-point expansion.", "The strongest bonds, judged by their lengths, form separate C₁₃H₁₃O₄N₂Br groups, and the shortest contact between those is H–O at 1.74 Å. Between atoms other than H it is O–O at 2.70 Å.", "No moments survive from a start with parallel spins.", "The band gap is indirect, from the zone-boundary point k = (0, 0, 0.5) to the zone-boundary point k = (0, 0.5, 0). The least direct gap lies at the zone-boundary point k = (0.5, 0, 0.5). Here k is in the reciprocal axes of the conventional cell."]}, "run_times": {"relaxation_and_ground_state": ["The learned potential PET-MAD, first guess at the structure, which DFT may not use (66 atoms): 1.8 min on 4 vCPUs (AMD EPYC).", "r²SCAN+rVV10 single point, 2 runs (66 atoms, 18 k-points, spin-polarised): 25 to 63 s each on 16 vCPUs (Intel Xeon).", "r²SCAN+rVV10 relaxation, 5 runs (66 atoms): from 20 s (12 k-points, 9 steps) to 64 s (18 k-points, 15 steps) on 16 vCPUs, summing to 3.0 min.", "r²SCAN+rVV10 single point with band energies, 2 runs (66 atoms, 18 k-points): 14 s (bands at 52 k-points) and 22 s (bands at 96 k-points) on 16 vCPUs (AMD EPYC).", "Together these used 88 vCPU-minutes."]}}